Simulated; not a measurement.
{"formula": "AgHfVO5", "space_group": "C2/c", "property": "Bader charges", "method": {"name": "r²SCAN, with Bader's analysis of the density", "program": "our DFT code", "known_error": "In our tests on over 100 crystals, our DFT code's and VASP's mean charges of an element differed by 0.01 e in the median, and by about 0.3 e at most, in perchlorates, where our DFT code's match a calculation with all the electrons."}, "notes": ["Sites are numbered by element in the order of the structure's list, and are given only where an element's atoms differ by 0.05 e or more.", "A Bader charge is not an oxidation state: in a salt it's usually smaller, and in an alloy it also counts how the atoms share the space.", "Our own script averages the atoms' charges, and gives any maximum of the density on a bond between two like atoms of a non-metal or metalloid to those atoms.", "The values leave out spin–orbit coupling.", "The remaining notes are on the crystal's structure and ground state.", "r²SCAN puts Cu's and Ag's filled d levels too high, so such a compound's gap is typically 0.8 to 1.5 eV too narrow, and can close."], "structure": {"cell": {"a": 7.378, "b": 8.883, "c": 7.685, "beta": 115.1}, "sites": [["Ag", "4e", 0, 0.3214, 0.25], ["Hf", "4a", 0, 0, 0], ["V", "4e", 0, 0.6659, 0.25], ["O", "4e", 0, 0.0713, 0.25], ["O", "8f", 0.0748, 0.2202, 0.6141], ["O", "8f", 0.1947, 0.4461, 0.8965]], "relaxed_in": "r²SCAN", "starting_structure": "a calculated one from the Alexandria database"}, "values": {"mean_charges_e": {"Ag": 0.72, "Hf": 2.77, "V": 2.29, "O": -1.16}, "charges_of_unlike_sites_e": {"O1": -1.29, "O2": -1.12, "O3": -1.13}, "mean_basin_volumes_Å3": {"Ag": 20.3, "Hf": 10.0, "V": 7.5, "O": 15.2}}, "ground_state": {"method": "r²SCAN", "program": "our DFT code", "energy_above_hull_meV_per_atom": 33, "magnetic_order": "none"}, "run_times": {"this_property": ["Our DFT code, r²SCAN single point with Bader charges (16 atoms, 175 k-points): 13 s on 16 vCPUs (AMD EPYC)."]}}